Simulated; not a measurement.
{"formula": "VAu2", "space_group": "Immm", "property": "relaxed structure and ground state", "method": {"name": "revPBE", "program": "dft", "in_general": "The crystal is relaxed with density functional theory in a plane-wave PAW code, using revPBE, a GGA functional, with spin. DFT starts from a learned potential's guess (PET-MAD or PET-OMat) where that lies near the starting structure, and from the starting structure too where the guess goes far. A few collinear magnetic orders are tried wherever a moment survives, and the relaxation keeps the starting symmetry unless such an order lowers it. All this is at 0 K, for perfectly ordered crystals, without zero-point energy, spin–orbit coupling, a Hubbard U or long-range dispersion forces.", "caveats": ["It is sometimes given in Amm2, a subgroup of this structure's Cmcm."]}, "caution": "Some of these results are doubtful; see the notes after them.", "structure": {"cell": {"a": 3.199, "b": 3.73, "c": 8.63}, "sites": [["V", "2a", 0, 0, 0], ["Au", "4i", 0, 0, 0.3365]], "relaxed_in": "revPBE", "starting_structure": "a measured one from the Crystallography Open Database", "before_relaxation": {"space_group": "Cmcm", "cell": {"a": 8.482, "b": 4.81, "c": 4.684}, "sites": [["V", "4c", 0, 0.22, 0.25], ["Au", "8g", 0.17, 0.72, 0.25]]}}, "values": {"volume_Å3_per_atom": 17.17, "density_g_per_cm3": 14.34, "formation_energy_eV_per_atom": -0.054, "band_gap_eV": 0.0, "magnetic_order": "antiferromagnetic", "net_spin_moment_μB_per_formula_unit": 0.0, "largest_atomic_spin_moment_μB": 2.05}, "measured": ["The calculation began from the structure of COD 1510476 (Zeitschrift für Metallkunde 53, 433, 1962)."], "notes_on_the_results": {"notes": ["Relaxed VAu₂: space group Immm, 3 atoms in the primitive cell, 17.17 Å³ per atom, 14.34 g/cm³", "The crystal began in space group Cmcm with 6 atoms in the primitive cell, and ended within 0.03 Å of this higher symmetry.", "Neighbours: V has 10 Au (8 at 2.83 and 2 at 2.90 Å) and 2 V at 3.20 Å [cuboctahedron]. Au has 7 Au (1 at 2.82, 4 at 2.87 and 2 at 3.20 Å) and 5 V (4 at 2.83 and 1 at 2.90 Å) [cuboctahedron].", "DFT ends in this structure both from the starting structure and from a learned potential's guess.", "Formation energy: −0.054 eV per atom, from bcc V (space group Im-3m) and fcc Au (space group Fm-3m).", "Magnetism: antiferromagnetic, with no net moment. Spins are opposed in all of the V–V pairs at 3.20 Å and in none at 3.73 Å. The spins form alternating (1 0 −1) layers, 3.0 Å apart. The moments within atomic spheres, whose radii are about 0.4 of each atom's shortest bond and so grow with it, are V ±2.05 μB.", "This is the lowest state found from ten collinear starts. On the structure relaxed from parallel spins, rougher runs with fewer k-points give the states these energies in meV per V, by the share of V–V pairs that are opposed: this order (half at 3.38 Å, half at 3.49 Å, all at 4.85 Å and half at 5.00 Å), −100; none at 3.38 Å, none at 3.49 Å, none at 4.85 Å and all at 5.00 Å, −87; half at 3.38 Å, half at 3.49 Å, half at 4.85 Å and 3/4 at 5.00 Å, −79; none at 3.38 Å, all at 3.49 Å, half at 4.85 Å and half at 5.00 Å, −75; all at 3.38 Å, none at 3.49 Å, half at 4.85 Å and half at 5.00 Å, −72; parallel, 0. With each relaxed and with the full k-points, this state lies 118 meV per V below parallel spins. The list leaves out further states, from −70 up.", "By our own fit to the orders' energies, the couplings compete. So a non-collinear order, which this search leaves out, may be lower.", "Band gap (revPBE): none, so it is a metal. The density of states at the Fermi level, averaged over about 0.1 eV, is 0.78 per eV per atom."], "on_the_method": {"caveats": ["By our own fit to the orders' energies, the couplings compete. So a non-collinear order, which this search leaves out, may be lower."]}}, "run_times": {"this_calculation": ["revPBE single point, 13 runs: from 7 s (6 atoms, 300 k-points, light settings) to 73 s (12 atoms, 192 k-points, spin-polarised, light settings) on 4 vCPUs (Intel Xeon), summing to 5.2 min.", "revPBE single point, 4 runs (spin-polarised): from 7 s (12 atoms, 150 k-points, light settings) to 26 s (12 atoms, 480 k-points) on 16 vCPUs (AMD EPYC), summing to 49 s.", "revPBE relaxation, 6 runs (spin-polarised): from 10 s (6 atoms, 448 k-points, 5 steps) to 44 s (12 atoms, 240 k-points, 7 steps) on 16 vCPUs, summing to 2.4 min.", "revPBE relaxation (6 atoms, 144 k-points, spin-polarised, 6 steps): 15 s on 4 vCPUs (Intel Xeon).", "revPBE single point with band energies (6 atoms, 880 k-points, bands at 1,102 k-points, spin-polarised): 50 s on 16 vCPUs (Intel Xeon).", "Together these used 87 vCPU-minutes."]}}